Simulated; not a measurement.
{"title": "Ligand exchange on a hydrogen-ended face, on Si(100)-(2×1), with one H on each dimer atom: VO(OiPr)₃ binds at Si–H and loses OiPr as iPrOH", "sort": "ligand exchange on a hydrogen-ended face", "process": "Steps of this sort occur in a precursor's half-cycle of atomic layer deposition. These molecules and this surface are one of many combinations that were calculated for comparison, and need not be a working process.", "equation": "Si–H* + VO(OiPr)₃ → Si–VO(OiPr)₂* + iPrOH", "notation": "A star marks what is bound to the surface. OiPr is isopropoxo.", "surface": "Si(100)-(2×1), with one H on each dimer atom", "molecules": ["VO(OiPr)₃, triisopropoxooxovanadium", "iPrOH, isopropanol"], "series": [{"series": "on several surfaces: VO(OiPr)₃ binds at X–H and loses OiPr as iPrOH", "what_changes": "the surface", "here": "Si(100)-(2×1), with one H on each dimer atom"}, {"series": "on Si(100)-(2×1), with one H on each dimer atom: VOL₃ binds at Si–H and loses L as HL", "what_changes": "the ligand L", "here": "OiPr"}], "method": {"slab": "The slab was cut from the bulk crystal, with 7 atomic layers and an H-capped back. The lowest 2 layers and their H are held. The cell has r²SCAN+rVV10's own lattice constants. This is the flat monohydride, whereas a wafer that was last cleaned in HF is rougher and richer in H. For this record DFT relaxed all but the 32 held atoms of the slab's 80 (Si₅₆H₂₄), in a periodic cell of 10.87 by 10.87 Å at 90° (1.18 nm²) that is 27.5 Å high.", "dft": "Plane-wave PAW DFT in our DFT code, with a cutoff of 540 eV (around which the plane waves fade out), a 2×2 mesh of k-points shifted from Γ by 0.5 and 0.5 of a step, Gaussian smearing of 0.01 eV and a dipole correction. Each gas is one molecule in a box, at the same cutoff. Structures were converged on r²SCAN+rVV10's own forces, to 0.03 eV/Å unless a doubt says otherwise, by our optimiser, in which a learned potential only chooses the next point. Each energy is then a single point with a search for lower electronic states, magnetic ones included. The values in HSE06-D3(BJ), rev-vdW-DF2 and RPBE are such single points on r²SCAN+rVV10's structures, and not those methods' own minima or saddles. RPBE has no dispersion term, so can put a state that dispersion binds, as it does a large adsorbed molecule, far too high.", "search": "Paths were searched with the potential PET-MAD (PET-MAD-S 1.6, learned from r²SCAN without spin), with D3(BJ) added. From 2 choices of reacting atoms it relaxed 216 poses with the bonds half made, tried to climb from 28 of them to saddles, and drove the bonds from 20 other starts, and found 23 paths, repeats included. A second learned potential made 135 further searches for saddles and relaxed 200 poses of the adsorbed gas. The path that is given began as the second potential's proposal. 6 of the lowest paths were then tried in DFT. The record gives one that runs downhill from the gas if there is one, and otherwise the lowest, preferring those without side reactions. Each saddle has a negative curvature in DFT, and was followed down on both sides. A lower path, or another reaction altogether, may exist. Any barrier between the gas and the path's start wasn't searched for in DFT.", "clusters": "A value “on a cluster” is the slab's in HSE06-D3(BJ), plus the named method's less HSE06-D3(BJ)'s on C9H31O4Si4V, which is cut from each structure around the reacting atoms, with H on its 8 cut bonds. A gas is its own cluster. Those runs are our DFT code's, all-electron and scalar-relativistic, with the functionals in x2c-TZVPPall with added diffuse functions, and with no counterpoise correction. Whatever the cluster leaves out, such as most of a molecule's binding by dispersion, stays the hybrid's. As a test of the cut, the change from r²SCAN+rVV10 to HSE06-D3(BJ) in the barrier differs by 0.02 eV between cluster and slab, or 1% of that value.", "zero_point_terms": "They are harmonic, from the vibrations of 13 atoms at and around the reacting bonds, with all the others held. Each is for r²SCAN+rVV10's own states, and needn't suit a method whose value is between others. None is given for a value whose free molecule isn't wholly among those atoms.", "warnings": "The optimiser's points go through the program's interface for dynamics, which can warn of a trajectory's energy whenever the search jumps to an unrelated structure. A real change of electronic state at a given structure shows against its single point, and is then listed as a doubt."}, "known_errors": ["This sort of step hasn't been checked against measurements. Where 17 of our saddles' energies from the gas were set against experiments, mostly for small molecules on silicon and metals, r²SCAN+rVV10 was off by 0.38 eV on average (70% of their mean size), and too low in 16. On the same structures the error was 0.30 eV (55%) in rev-vdW-DF2, 0.28 eV (51%) in RPBE.", "In 97 random steps of this kind, searched with one potential, a second search with twice the tries found a path more than 0.1 eV lower, or one with no barrier, in 16, where barriers averaged 0.9 eV. Three slower ones hadn't ended, and neither search can find a mechanism that wasn't among its routes.", "On our structures, mostly of non-metals, VASP's single points repeated 133 of r²SCAN+rVV10's barriers to 0.008 eV on average (1% of their mean size), and 159 reaction energies to 0.012 eV (1%). A finer k-mesh moved such values by under 0.01 eV on average (under 1%), and by 0.17 eV at most.", "Energies are electronic ones, extrapolated to no smearing, with no zero-point, thermal or entropy terms and no spin–orbit coupling. They hold for this slab and coverage, and the slab's size wasn't varied for this case."], "doubts": ["Some of these results are doubtful; see the notes after them."], "reacting_bonds": {"site_and_mechanism": "at a SiH bonded to three Si, with that group's own hydrogen", "bonds_to_form": ["H79–O86", "V81–Si55"], "bonds_to_break": ["Si55–H79"], "bonds_free_to_break_or_stay": ["V81–O86"]}, "outcome": "One saddle was found on the path.", "values": [{"quantity": "barrier", "definition": "The energy of the saddle less that of the path's start.", "eV": {"r²SCAN+rVV10": 1.53, "HSE06-D3(BJ)": 1.49, "rev-vdW-DF2": 1.49, "RPBE": 1.61, "ωB97M-V on a cluster": 1.7}, "agreement": "The slab's 3 methods with dispersion span 0.04 eV, or 3% of r²SCAN+rVV10's value.", "zero_point_term_to_add_eV": {"r²SCAN+rVV10": -0.03}}, {"quantity": "saddle's energy from the gas", "definition": "The energy of the saddle less that of the reactants apart. It's negative where the saddle lies below the gas's level.", "eV": {"r²SCAN+rVV10": 0.87, "HSE06-D3(BJ)": 0.62, "rev-vdW-DF2": 0.8, "RPBE": 2.01, "ωB97M-V on a cluster": 0.87}, "agreement": "The slab's 3 methods with dispersion agree on the sign, and span 0.25 eV, or 29% of r²SCAN+rVV10's value. RPBE, without dispersion, has the same sign as r²SCAN+rVV10."}, {"quantity": "reverse barrier", "definition": "The energy of the saddle less that of the path's end.", "eV": {"r²SCAN+rVV10": 0.54, "HSE06-D3(BJ)": 0.58, "rev-vdW-DF2": 0.44, "RPBE": -0.03, "ωB97M-V on a cluster": 0.77}, "agreement": "The slab's 3 methods with dispersion span 0.14 eV, or 26% of r²SCAN+rVV10's value.", "zero_point_term_to_add_eV": {"r²SCAN+rVV10": -0.12}}, {"quantity": "largest rise", "definition": "Each method's own largest rise from one state to a later one, between the reactants and the products, among the states that it calculated. In r²SCAN+rVV10 it's from the path's start to the saddle.", "eV": {"r²SCAN+rVV10": 1.53, "HSE06-D3(BJ)": 1.49, "rev-vdW-DF2": 1.49, "RPBE": 2.04, "ωB97M-V on a cluster": 1.7}, "agreement": "The slab's 3 methods with dispersion span 0.04 eV, or 3% of r²SCAN+rVV10's value.", "zero_point_term_to_add_eV": {"r²SCAN+rVV10": -0.03}}, {"quantity": "adsorption energy", "definition": "The energy of the path's start less that of the reactants apart. It's negative where the gas binds, before it reacts. Only places near the reacting sites were searched.", "eV": {"r²SCAN+rVV10": -0.66, "HSE06-D3(BJ)": -0.87, "rev-vdW-DF2": -0.69, "RPBE": 0.41, "ωB97M-V on a cluster": -0.83}, "agreement": "The slab's 3 methods with dispersion agree on the sign, and span 0.21 eV, or 32% of r²SCAN+rVV10's value. RPBE, without dispersion, has the opposite sign to r²SCAN+rVV10."}, {"quantity": "reaction energy", "definition": "The energy of the products apart less that of the reactants apart. It's negative where the step releases energy. The surface after was relaxed from this path's end, and may not be in its lowest form.", "eV": {"r²SCAN+rVV10": 0.64, "HSE06-D3(BJ)": 0.23, "rev-vdW-DF2": 0.56, "RPBE": 1.05, "ωB97M-V on a cluster": 0.33}, "agreement": "The slab's 3 methods with dispersion agree on the sign, and span 0.41 eV, or 64% of r²SCAN+rVV10's value. RPBE, without dispersion, has the same sign as r²SCAN+rVV10."}, {"quantity": "reaction energy to the lowest product found", "definition": "The same equation's energy, to the lowest product of a separate search over sites and conformers, which a learned potential proposed and DFT relaxed. No path to that product was calculated. This case's series take this value. Its route or site, before it relaxed: at a SiH bonded to three Si, with that group's own hydrogen. In it Si55 is bonded to Si42, Si47, Si54 and V81; V81 is bonded to O82, O108, O86 and Si55.", "eV": {"r²SCAN+rVV10": 0.49, "HSE06-D3(BJ)": 0.07, "rev-vdW-DF2": 0.41, "RPBE": 0.9}, "agreement": "The slab's 3 methods with dispersion agree on the sign, and span 0.42 eV, or 86% of r²SCAN+rVV10's value. RPBE, without dispersion, has the same sign as r²SCAN+rVV10."}, {"quantity": "reaction energy before anything leaves", "definition": "The energy of the path's end less that of the reactants apart.", "eV": {"r²SCAN+rVV10": 0.33, "HSE06-D3(BJ)": 0.04, "rev-vdW-DF2": 0.36, "RPBE": 2.04, "ωB97M-V on a cluster": 0.1}, "agreement": "The slab's 3 methods with dispersion agree on the sign, and span 0.32 eV, or 97% of r²SCAN+rVV10's value. RPBE, without dispersion, has the same sign as r²SCAN+rVV10."}, {"quantity": "desorption energy of what leaves", "definition": "The energy of the products apart less that of the path's end. It includes the surface's relaxation afterwards, and no barrier to it was searched for.", "eV": {"r²SCAN+rVV10": 0.31, "HSE06-D3(BJ)": 0.19, "rev-vdW-DF2": 0.2, "RPBE": -1.0, "ωB97M-V on a cluster": 0.23}, "agreement": "The slab's 3 methods with dispersion agree on the sign, and span 0.12 eV, or 39% of r²SCAN+rVV10's value. RPBE, without dispersion, has the opposite sign to r²SCAN+rVV10."}], "rate_constants": {"about": "log₁₀ of rates in s⁻¹ over one saddle at one site, by harmonic transition-state theory. Each takes its method's energies, and r²SCAN+rVV10's quantum vibrations of the atoms that the zero-point terms cover, with those under 50 cm⁻¹ raised to that. The spread is that of the methods with dispersion. It isn't the whole error, since tunnelling, other paths, anharmonic motion and the other atoms' entropy are left out. None is given where a barrier is too low for the theory, or from a molecule that the method binds by under 3kT. They haven't been checked against measurements, and aren't rates of growth or etching.", "tables": [{"of": "From the path's start over the saddle. The molecule can desorb instead, so this doesn't rank gases by how readily they react.", "rates": [{"celsius": 100, "log10_per_second": {"r²SCAN+rVV10": -7.6, "HSE06-D3(BJ)": -7.1, "rev-vdW-DF2": -7.1, "RPBE": null, "ωB97M-V on a cluster": -9.9}, "spread_in_decades": 2.8}, {"celsius": 200, "log10_per_second": {"r²SCAN+rVV10": -3.3, "HSE06-D3(BJ)": -2.9, "rev-vdW-DF2": -2.9, "RPBE": null, "ωB97M-V on a cluster": -5.1}, "spread_in_decades": 2.2}, {"celsius": 300, "log10_per_second": {"r²SCAN+rVV10": -0.5, "HSE06-D3(BJ)": -0.2, "rev-vdW-DF2": -0.2, "RPBE": null, "ωB97M-V on a cluster": -2.0}, "spread_in_decades": 1.8}, {"celsius": 400, "log10_per_second": {"r²SCAN+rVV10": 1.5, "HSE06-D3(BJ)": 1.8, "rev-vdW-DF2": 1.7, "RPBE": null, "ωB97M-V on a cluster": 0.2}, "spread_in_decades": 1.6}]}, {"of": "Backwards from the path's end over the saddle. The molecule can desorb instead, so this doesn't rank gases by how readily they react.", "rates": [{"celsius": 100, "log10_per_second": {"r²SCAN+rVV10": 6.8, "HSE06-D3(BJ)": 6.3, "rev-vdW-DF2": 8.3, "RPBE": null, "ωB97M-V on a cluster": 3.8}, "spread_in_decades": 4.5}, {"celsius": 200, "log10_per_second": {"r²SCAN+rVV10": 8.0, "HSE06-D3(BJ)": 7.6, "rev-vdW-DF2": 9.2, "RPBE": null, "ωB97M-V on a cluster": 5.6}, "spread_in_decades": 3.6}, {"celsius": 300, "log10_per_second": {"r²SCAN+rVV10": 8.8, "HSE06-D3(BJ)": 8.5, "rev-vdW-DF2": 9.7, "RPBE": null, "ωB97M-V on a cluster": 6.8}, "spread_in_decades": 2.9}, {"celsius": 400, "log10_per_second": {"r²SCAN+rVV10": 9.4, "HSE06-D3(BJ)": 9.1, "rev-vdW-DF2": 10.2, "RPBE": null, "ωB97M-V on a cluster": 7.7}, "spread_in_decades": 2.5}]}]}, "notes": ["HSE06-D3(BJ)'s values, and those on a cluster that build on them, are less sure, since the program warned of the saddle (dispersion reference change)."], "states": {"about": "All of these are r²SCAN+rVV10's, unless a key names another method. An atom's number is its place in the cell, and a bonded neighbour is any atom within about 1.3 times the sum of the covalent radii, which at a saddle can be a mere contact. Energies count from the surface before the step, with any arriving gas far away. An imaginary wavenumber is from DFT's curvature along a direction that the optimiser's model gave, so its size is a lower limit. Stiff vibrations are the harmonic ones above 1300 cm⁻¹, of the atoms around the reacting bonds alone. Bader's charges are left out where their basins were doubtful, and on a slab with covalent bonds between like atoms, where their signs can mislead. Löwdin's are on another scale, and are too positive by the electrons that their orbitals miss, as their mean shows. A slab's gap and edges are those of the whole thin slab at its k-points, surface states and underside included, so they aren't the material's own. Those points omit Γ, so they can overstate even the slab's gap, and serve only to compare states. Where a molecule has no bound empty level, its LUMO is a state of its box. The dipole is the whole cell's, and is positive where its positive end is on top.", "in_order": [{"state": "the surface before the step", "is": "a minimum", "lengths_Å": {"Si55–H79": 1.49}, "stiff_vibrations_per_cm": [2155, 2161], "bonded_neighbours_Å": {"Si55": "H79 1.49, Si42 2.36, Si47 2.36, Si54 2.41", "H79": "Si55 1.49"}, "loewdin_charges_e": {"Si55": 0.15, "H79": -0.04, "mean of all atoms": 0.04}, "gap_eV": {"r²SCAN+rVV10": 1.69, "HSE06-D3(BJ)": 2.12}, "band_edges_from_the_vacuum_eV": {"r²SCAN+rVV10": {"highest_filled": -5.24, "lowest_empty": -3.56}, "HSE06-D3(BJ)": {"highest_filled": -5.49, "lowest_empty": -3.37}}, "dipole_e_Å": 0.04}, {"state": "the arriving gas", "is": "a molecule of VC₉H₂₁O₄", "lengths_Å": {"V81–O86": 1.77}, "stiff_vibrations_per_cm": [1303, 1349, 2993], "bonded_neighbours_Å": {"V81": "O82 1.59, O97 1.77, O86 1.77, O108 1.77", "O86": "C84 1.43, V81 1.77"}, "loewdin_charges_e": {"V81": 1.44, "O86": -0.52, "mean of all atoms": 0.04}, "homo_lumo_gap_eV": {"r²SCAN+rVV10": 4.06, "HSE06-D3(BJ)": 5.27}}, {"state": "the path's start", "is": "a minimum", "energy_eV": -0.66, "lengths_Å": {"H79–O86": 2.6, "V81–Si55": 4.39, "Si55–H79": 1.49, "V81–O86": 1.76}, "stiff_vibrations_per_cm": [1302, 1345, 2139, 2212, 2980], "bonded_neighbours_Å": {"Si55": "H79 1.49, Si47 2.35, Si42 2.36, Si54 2.41", "H79": "Si55 1.49", "V81": "O82 1.59, O108 1.76, O86 1.76, O97 1.77", "O86": "C84 1.43, V81 1.76"}, "loewdin_charges_e": {"Si55": 0.16, "H79": -0.04, "V81": 1.43, "O86": -0.51, "mean of all atoms": 0.04}, "gap_eV": {"r²SCAN+rVV10": 1.68, "HSE06-D3(BJ)": 2.11}, "dipole_e_Å": 0.19}, {"state": "the saddle", "is": "a saddle", "energy_eV": 0.87, "lengths_Å": {"H79–O86": 1.08, "V81–Si55": 3.31, "Si55–H79": 2.01, "V81–O86": 1.95}, "angles_deg": {"Si55–H79–O86": 160, "V81–O86–H79": 93, "H79–Si55–V81": 42, "O86–V81–Si55": 65}, "imaginary_wavenumber_per_cm": 294, "stiff_vibrations_per_cm": [1311, 1369, 1818, 2118, 3037], "bonded_neighbours_Å": {"Si55": "Si42 2.37, Si47 2.37, Si54 2.42", "H79": "O86 1.08", "V81": "O82 1.58, O108 1.73, O97 1.74, O86 1.95", "O86": "H79 1.08, C84 1.46, V81 1.95"}, "loewdin_charges_e": {"Si55": -0.27, "H79": 0.28, "V81": 1.41, "O86": -0.5, "mean of all atoms": 0.04}, "gap_eV": {"r²SCAN+rVV10": 0.87, "HSE06-D3(BJ)": 1.5}, "dipole_e_Å": 0.84}, {"state": "the path's end", "is": "a minimum", "energy_eV": 0.33, "lengths_Å": {"H79–O86": 0.97, "V81–Si55": 2.59, "Si55–H79": 2.84, "V81–O86": 2.36}, "stiff_vibrations_per_cm": [1338, 1386, 2157, 3008, 3709], "bonded_neighbours_Å": {"Si55": "Si47 2.38, Si42 2.38, Si54 2.41, V81 2.59", "H79": "O86 0.97", "V81": "O82 1.59, O97 1.75, O108 1.77, O86 2.36, Si55 2.59", "O86": "H79 0.97, C84 1.47, V81 2.36"}, "loewdin_charges_e": {"Si55": -0.16, "H79": 0.39, "V81": 1.29, "O86": -0.52, "mean of all atoms": 0.04}, "gap_eV": {"r²SCAN+rVV10": 1.65, "HSE06-D3(BJ)": 2.11}, "dipole_e_Å": 0.33}, {"state": "the surface after the step", "is": "a minimum", "lengths_Å": {"V81–Si55": 2.5}, "stiff_vibrations_per_cm": [2157], "bonded_neighbours_Å": {"Si55": "Si42 2.36, Si47 2.36, Si54 2.41, V81 2.50", "V81": "O82 1.59, O97 1.74, O108 1.75, Si55 2.50"}, "loewdin_charges_e": {"Si55": -0.14, "V81": 1.26, "mean of all atoms": 0.04}, "gap_eV": {"r²SCAN+rVV10": 1.66, "HSE06-D3(BJ)": 2.12}, "band_edges_from_the_vacuum_eV": {"r²SCAN+rVV10": {"highest_filled": -4.81, "lowest_empty": -3.14}, "HSE06-D3(BJ)": {"highest_filled": -5.1, "lowest_empty": -2.99}}, "dipole_e_Å": 0.33}, {"state": "the leaving gas", "is": "a molecule of C₃H₈O", "lengths_Å": {"H79–O86": 0.96}, "stiff_vibrations_per_cm": [1339, 1391, 2952, 3811], "bonded_neighbours_Å": {"H79": "O86 0.96", "O86": "H79 0.96, C84 1.43"}, "loewdin_charges_e": {"H79": 0.41, "O86": -0.56, "mean of all atoms": 0.04}, "homo_lumo_gap_eV": {"r²SCAN+rVV10": 6.3, "HSE06-D3(BJ)": 6.89}}]}, "structures": {"about": "Positions in Å of the reacting groups and the atoms that hold them, with the vacuum along +z. The slab is periodic in its plane, so two bonded atoms may be printed a cell apart. The minima and saddles are r²SCAN+rVV10's.", "the path's start": "Si42 6.87 9.44 13.77; Si47 9.59 12.15 13.70; Si54 10.37 8.67 14.95; Si55 8.68 10.38 14.95; H79 8.36 10.83 16.34; V81 6.09 10.21 18.50; O82 6.11 10.18 20.08; C83 6.10 13.65 19.39; C84 7.09 12.99 18.45; C85 8.42 12.68 19.11; O86 6.52 11.81 17.89; H87 5.91 12.99 20.24; H88 6.50 14.59 19.77; H89 5.15 13.84 18.88; H90 7.26 13.65 17.58; H91 9.09 12.19 18.41; H92 8.89 13.60 19.46; H93 8.26 12.03 19.97; C94 7.45 7.05 19.22; C95 8.19 8.11 18.42; C96 9.25 8.83 19.22; O97 7.26 9.04 17.87; H98 8.16 6.29 19.57; H99 6.97 7.50 20.08; H100 6.70 6.56 18.60; H101 8.66 7.63 17.54; H102 8.81 9.31 20.09; H103 9.75 9.58 18.60; H104 10.01 8.12 19.57; C105 2.65 10.23 19.38; C106 3.30 9.23 18.44; C107 3.60 7.90 19.11; O108 4.49 9.78 17.89; H109 1.71 9.84 19.76; H110 2.46 11.17 18.86; H111 3.31 10.42 20.23; H112 2.64 9.06 17.58; H113 2.67 7.43 19.46; H114 4.08 7.22 18.41; H115 4.26 8.05 19.97", "the saddle": "Si42 6.91 9.46 13.77; Si47 9.55 12.11 13.72; Si54 10.32 8.72 14.95; Si55 8.62 10.43 15.10; H79 8.49 11.55 16.76; V81 7.46 10.11 18.18; O82 7.48 10.25 19.76; C83 8.32 13.41 19.61; C84 9.10 12.78 18.48; C85 10.35 12.05 18.92; O86 8.22 11.86 17.77; H87 8.03 12.66 20.34; H88 8.95 14.15 20.11; H89 7.43 13.91 19.22; H90 9.36 13.53 17.73; H91 10.85 11.57 18.07; H92 11.06 12.76 19.37; H93 10.10 11.29 19.67; C94 7.76 6.76 19.26; C95 8.85 7.53 18.53; C96 9.94 8.04 19.45; O97 8.26 8.61 17.81; H98 8.19 5.88 19.74; H99 7.30 7.39 20.02; H100 7.00 6.43 18.55; H101 9.30 6.89 17.76; H102 9.52 8.68 20.23; H103 10.68 8.61 18.88; H104 10.45 7.20 19.93; C105 4.16 11.39 18.77; C106 4.49 10.02 18.22; C107 4.40 8.91 19.24; O108 5.81 10.05 17.65; H109 3.12 11.41 19.12; H110 4.27 12.15 18.00; H111 4.82 11.63 19.61; H112 3.84 9.79 17.37; H113 3.37 8.84 19.61; H114 4.67 7.96 18.80; H115 5.05 9.12 20.09", "the path's end": "Si42 6.91 9.46 13.77; Si47 9.57 12.12 13.75; Si54 10.38 8.67 14.93; Si55 8.67 10.38 15.08; H79 8.48 12.96 16.24; V81 7.80 10.56 17.51; O82 8.83 11.10 18.60; C83 6.84 13.62 18.95; C84 7.73 13.95 17.78; C85 9.14 14.31 18.19; O86 7.74 12.82 16.84; H87 7.26 12.80 19.55; H88 6.77 14.51 19.58; H89 5.85 13.35 18.62; H90 7.28 14.78 17.23; H91 9.71 14.69 17.34; H92 9.12 15.09 18.94; H93 9.65 13.44 18.60; C94 7.75 6.93 19.09; C95 8.70 7.80 18.29; C96 9.81 8.38 19.15; O97 7.93 8.81 17.62; H98 8.30 6.12 19.55; H99 7.27 7.52 19.88; H100 6.97 6.51 18.44; H101 9.14 7.20 17.48; H102 9.40 8.96 19.97; H103 10.47 9.02 18.57; H104 10.40 7.55 19.55; C105 3.96 11.48 18.67; C106 4.80 10.36 18.11; C107 4.96 9.22 19.09; O108 6.07 10.87 17.70; H109 2.94 11.12 18.87; H110 3.89 12.31 17.97; H111 4.38 11.84 19.61; H112 4.32 9.97 17.20; H113 3.98 8.84 19.39; H114 5.52 8.40 18.65; H115 5.49 9.56 19.99"}, "notes_on_the_results": {"doubts": ["In the saddle the molecule comes within 2.7 Å of its periodic image, so the values are those of a crowded layer."]}, "run_times": ["search for the step's paths with the learned potential PET-MAD and D3(BJ) (115 atoms): 4,376 s on 16 vCPUs (AMD EPYC).", "first guesses at the step's saddles with the learned potential PET-MAD and D3(BJ) (115 atoms): 342 s on 16 vCPUs (AMD EPYC).", "searches for saddles and their ends with a learned potential, and not DFT, 3 runs (115 atoms): 25 to 91 s each on one shared H100.", "turning groups about their bonds, with no energies: 3 s on 4 vCPUs (Intel Xeon).", "relaxations with a learned potential, and not DFT, 2 runs (103 to 115 atoms): 24 to 39 s each on one shared H100.", "checks of the proposed structures with the learned potential PET-MAD and D3(BJ), 2 runs (115 atoms): 59 to 157 s each on 8 vCPUs (AMD EPYC, Intel Xeon).", "r²SCAN+rVV10 relaxation in our DFT code, with the learned potential PET-MAD choosing the steps, 10 runs (80 to 115 atoms): 29 to 150 s each on 16 vCPUs (AMD EPYC, Intel Xeon).", "r²SCAN+rVV10 single point in our DFT code, with a search for lower electronic states, 13 runs (80 to 115 atoms): 55 to 451 s each on 16 vCPUs (AMD EPYC, Intel Xeon).", "r²SCAN+rVV10 relaxation of a molecule in our DFT code, with the learned potential PET-MAD choosing the steps (35 atoms): 56 s on 16 vCPUs (Intel Xeon).", "r²SCAN+rVV10 single point of a molecule in our DFT code, with a search for lower electronic states (35 atoms): 51 s on 16 vCPUs (AMD EPYC).", "r²SCAN+rVV10 search for saddles and their ends in our DFT code, with the learned potential PET-MAD choosing the steps (115 atoms): 2,261 s on 16 vCPUs (Intel Xeon).", "search for the lowest product with the learned potential PET-MAD and D3(BJ) (115 atoms): 368 s on 16 vCPUs (Intel Xeon).", "r²SCAN+rVV10 relaxation of a molecule in our DFT code, with the learned potential PET-MAD choosing the steps, 2 runs (12 atoms): 27 to 37 s each on 8 vCPUs (AMD EPYC, Intel Xeon).", "r²SCAN+rVV10 single point of a molecule in our DFT code, with a search for lower electronic states, 2 runs (12 atoms): 24 to 45 s each on 8 vCPUs (AMD EPYC, Intel Xeon).", "rev-vdW-DF2 single point in our DFT code, with a search for lower electronic states, 2 runs (80 to 103 atoms): 41 to 105 s each on 16 vCPUs (AMD EPYC, Intel Xeon).", "RPBE single point in our DFT code, with a search for lower electronic states, 2 runs (80 to 103 atoms): 24 to 77 s each on 16 vCPUs (AMD EPYC, Intel Xeon).", "HSE06-D3(BJ) single point in our DFT code, with a search for lower electronic states (103 atoms): 18 s on one H100.", "ωB97M-V single point in our DFT code, with a search for lower electronic states (103 atoms): 60 s on one H100.", "rev-vdW-DF2 single point of a molecule in our DFT code, with a search for lower electronic states (35 atoms): 38 s on 16 vCPUs (AMD EPYC).", "RPBE single point of a molecule in our DFT code, with a search for lower electronic states (35 atoms): 22 s on 16 vCPUs (AMD EPYC).", "HSE06-D3(BJ) single point of a molecule in our DFT code, with a search for lower electronic states (35 atoms): 92 s on 16 vCPUs (AMD EPYC).", "rev-vdW-DF2 single point of a molecule in our DFT code, with a search for lower electronic states (12 atoms): 37 s on 8 vCPUs (Intel Xeon).", "RPBE single point of a molecule in our DFT code, with a search for lower electronic states (12 atoms): 18 s on 8 vCPUs (Intel Xeon).", "HSE06-D3(BJ) single point of a molecule in our DFT code, with a search for lower electronic states (12 atoms): 47 s on 8 vCPUs (Intel Xeon).", "HSE06-D3(BJ) single point in our DFT code, with a search for lower electronic states (80 atoms): 13 s on one H200.", "rev-vdW-DF2 single points on 4 structures in our DFT code, with a search for lower electronic states (115 atoms): 612 s on 16 vCPUs (Intel Xeon).", "RPBE single points on 4 structures in our DFT code, with a search for lower electronic states (115 atoms): 281 s on 16 vCPUs (AMD EPYC).", "HSE06-D3(BJ) single points on 4 structures in our DFT code, with a search for lower electronic states (115 atoms): 67 s on one H100.", "r²SCAN+rVV10 force constants by finite differences in our DFT code, 6 runs (35 to 115 atoms): 297 to 3,367 s each on 16 vCPUs (AMD EPYC, Intel Xeon).", "r²SCAN+rVV10 force constants by finite differences in our DFT code (12 atoms): 189 s on 8 vCPUs (Intel Xeon).", "single points of a molecule or a capped cluster in HSE06-D3(BJ), ωB97M-V, r²SCAN+rVV10, in a triple-zeta basis, in our DFT code, 4 runs (12 to 37 atoms): 6 to 132 s each on 8 vCPUs (AMD EPYC, AMD EPYC 9755, Intel Xeon).", "single points of a molecule or a capped cluster in HSE06-D3(BJ), ωB97M-V, r²SCAN+rVV10, in a triple-zeta basis, in our DFT code, 3 runs (49 atoms): 71 to 157 s each on 16 vCPUs (AMD EPYC, Intel Xeon)."]}